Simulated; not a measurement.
{"formula": "CrAu6Al2", "space_group": "Fmmm", "property": "magnetic moments under pressure", "method": {"name": "r²SCAN, from cells of slightly less and more volume with the shape and atoms relaxed, at 0 K", "program": "dft", "known_error": "In our tests of r²SCAN on three strongly magnetic metals, the net moment's fall with pressure was within 12% of the measured one in two of them, but three times too small in YFe₂, and in 29 crystals whose d ln m/d ln V was 1 or more, another meta-GGA found no magnetic order in half, and typically differed by a factor of two in the rest."}, "notes": ["The values leave out spin–orbit coupling.", "The remaining notes are on the crystal's structure and ground state.", "r²SCAN puts the magnetic metals Cr, Fe and Co too low in energy beside many of their compounds, so one that has been made can seem unstable, most of all where that element is among its competing phases.", "r²SCAN can give a metal moments that are too large, or that the real one lacks, and can choose the wrong order."], "caution": "Some of these results are doubtful; see the notes after them.", "values": {"log_moment_slope_with_log_volume": 0.47, "hydrostatic_bulk_modulus_GPa": 140}, "structure": {"cell": {"a": 4.661, "b": 9.044, "c": 14.086}, "sites": [["Cr", "4a", 0, 0, 0], ["Au", "8h", 0, 0.3387, 0], ["Au", "16m", 0, 0.1536, 0.1709], ["Al", "8i", 0, 0, 0.342]], "relaxed_in": "r²SCAN", "starting_structure": "a calculated one from the Alexandria database"}, "ground_state": {"method": "r²SCAN", "program": "dft", "energy_above_hull_meV_per_atom": 2, "magnetic_order": "antiferromagnetic"}, "notes_on_the_results": {"notes": ["With 2% less and more volume (steps of 0.02 in ln V), and the shape and atoms relaxed, in the same magnetic order, the pressure changes by +2.96 and −2.64 GPa, which is a bulk modulus of 140 GPa. Each 1% of volume changes a by 0.35%, b by 0.22% and c by 0.43%.", "The integral of the spin density's size, which is 0.49 μB per atom, changes by −0.95% when squeezed and by +0.92% when stretched, so d ln m/d ln V is 0.47.", "Its elastic constants didn't settle whether the structure is mechanically stable, and these results are for it with its symmetry kept."]}, "run_times": {"this_property": ["r²SCAN relaxation in a fixed cell, 8 runs (18 atoms, 324 k-points, spin-polarised): from 19 s (1 step) to 66 s (3 steps) on 16 vCPUs, summing to 5.6 min."]}}